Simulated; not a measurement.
{"formula": "Ag3VO4", "space_group": "I-42m", "property": "Seebeck coefficient against doping and temperature", "of": {"carriers": "holes"}, "method": {"name": "Boltzmann equation at a constant relaxation time, on r²SCAN's bands with spin–orbit coupling", "program": "The DFT code and BoltzTraP2 26.3.1", "known_error": "In our tests on 18 doped crystals with gaps under 1 eV in r²SCAN, it missed 76 measured coefficients by 24 μV/K in the median, and nine in ten by under 100."}, "notes": ["BoltzTraP2 interpolated the bands from 117 k-points that symmetry leaves distinct, and misses further points near the edges by about 1 meV.", "Each mass is that of one parabolic band with as many holes and the same conductivity or Seebeck coefficient. Those are of the holes alone, and count the undoped crystal's own among them.", "The values without an axis are for grains of all orientations side by side.", "While one sign of carrier conducts, the coefficient depends on how the relaxation time changes with energy, and not on its length. The second set of values has scattering in proportion to the density of states, which in doped crystals missed measurements by more, nearly always falling short, and sometimes had the wrong sign.", "Doping only moves the Fermi level in the static crystal's bands, which is crude at 10²¹ per cm³. Phonon drag and polarons are left out, and whether the crystal can be so doped or so heated isn't calculated.", "The remaining notes are on the crystal's structure and ground state.", "A real form can lie above another if it is made at high pressure or temperature. DFT can also misrank two forms, as r²SCAN puts rutile above anatase, and hcp Co above bcc.", "r²SCAN puts Cu's and Ag's filled d levels too high, so such a compound's gap is typically 0.8 to 1.5 eV too narrow, and can close."], "caution": "Some of these results are doubtful; see the notes after them.", "values": {"net_doping_per_cm3": [1e+18, 1e+19, 1e+20, 1e+21], "seebeck_coefficient_microvolt_per_K": {"300 K": [676, 478, 285, 117], "600 K": [743, 566, 369, 178], "900 K": [-233, 450, 407, 213]}, "seebeck_coefficient_with_scattering_by_density_of_states_microvolt_per_K": {"300 K": [592, 395, 207, 59], "600 K": [404, 495, 302, 118], "900 K": [-500, -314, 324, 164]}, "seebeck_coefficient_by_axis_microvolt_per_K": {"a": {"300 K": [681, 484, 290, 124], "600 K": [754, 573, 376, 184], "900 K": [-170, 484, 412, 217]}, "c": {"300 K": [657, 459, 264, 84], "600 K": [694, 534, 337, 145], "900 K": [-391, 294, 381, 190]}}, "conductivity_over_relaxation_time_1e18_per_ohm_m_s": {"300 K": [0.015, 0.15, 1.4, 13], "600 K": [0.011, 0.11, 1.0, 9.2], "900 K": [0.065, 0.088, 0.75, 6.8]}, "conductivity_over_relaxation_time_by_axis_1e18_per_ohm_m_s": {"a": {"300 K": [0.017, 0.17, 1.7, 15], "600 K": [0.013, 0.13, 1.3, 12], "900 K": [0.069, 0.11, 0.95, 8.7]}, "c": {"300 K": [0.0098, 0.098, 0.95, 7.1], "600 K": [0.0058, 0.056, 0.55, 4.4], "900 K": [0.056, 0.047, 0.35, 3.0]}}, "undoped_seebeck_coefficient_microvolt_per_K": {"600 K": -410, "900 K": -335}, "undoped_seebeck_coefficient_with_scattering_by_density_of_states_microvolt_per_K": {"600 K": -710, "900 K": -484}, "undoped_seebeck_coefficient_by_axis_microvolt_per_K": {"a": {"600 K": -342, "900 K": -289}, "c": {"600 K": -566, "900 K": -439}}, "undoped_conductivity_over_relaxation_time_1e18_per_ohm_m_s": {"600 K": 0.0028, "900 K": 0.077}, "undoped_conductivity_over_relaxation_time_by_axis_1e18_per_ohm_m_s": {"a": {"600 K": 0.003, "900 K": 0.081}, "c": {"600 K": 0.0026, "900 K": 0.071}}, "undoped_carriers_of_each_sign_per_cm3": {"600 K": 5.6e+16, "900 K": 1.6e+18}, "fermi_level_below_the_valence_band_top_eV": {"300 K": [-0.13, -0.07, -0.01, 0.08], "600 K": [-0.34, -0.22, -0.1, 0.03], "900 K": [-0.51, -0.39, -0.21, -0.02]}, "conductivity_mass_in_electron_masses": {"300 K": [1.9, 1.9, 1.9, 2.2], "600 K": [2.7, 2.7, 2.7, 3.0], "900 K": [3.7, 3.7, 3.8, 4.1]}, "seebeck_mass_in_electron_masses": {"300 K": [4.1, 4.1, 4.2, 4.4], "600 K": [4.1, 4.1, 4.1, 4.0], "900 K": [3.7, 3.7, 3.7, 3.6]}, "highest_power_factor_over_relaxation_time_1e10_W_per_m_K2_s": {"300 K": 18, "600 K": 29, "900 K": 31}, "doping_at_that_power_factor_per_cm3": {"300 K": 6e+20, "600 K": 1e+21, "900 K": 1e+21}, "seebeck_coefficient_at_that_power_factor_microvolt_per_K": {"300 K": 149, "600 K": 181, "900 K": 213}, "gap_of_these_bands_eV": 0.83}, "structure": {"cell": {"a": 4.975, "c": 9.804}, "sites": [["Ag", "2a", 0, 0, 0], ["Ag", "4d", 0, 0.5, 0.25], ["V", "2b", 0, 0, 0.5], ["O", "8i", 0.2003, 0.2003, 0.3988]], "relaxed_in": "r²SCAN", "starting_structure": "a measured one from the Crystallography Open Database"}, "ground_state": {"method": "r²SCAN", "program": "dft", "energy_above_hull_meV_per_atom": 37, "magnetic_order": "none"}, "notes_on_the_results": {"notes": ["The undoped crystal's own electrons and holes change the coefficient by 10 μV/K or more up to 10¹⁸ per cm³ at 600 K and up to 10¹⁹ at 900 K, and the second set's often at heavier doping and lower temperature too. Those values, of which some even have their sign reversed, hang on the gap, and on giving electrons and holes the same relaxation time. r²SCAN usually makes a gap too narrow. HSE06 gives these bands a gap of 1.98 eV.", "The bands have a gap of 0.83 eV, against a gap of 0.86 eV without spin–orbit coupling.", "Within 0.3 eV of their top, the valence bands have maxima at a point near k = (0.48, 0, 0) (4 valleys, in one spin–orbit branch), at a point near k = (0.44, 0, 0.01) (4 valleys, in one spin–orbit branch, 0.02 eV lower) and at the zone-boundary point k = (0.5, 0.5, 0.5) (2 valleys, 0.18 eV lower). Here k is in the reciprocal axes of the conventional cell. Valleys with a barrier of under 15 meV between them count as one. Where the coupling parts the spins, a valley that is named for a point may lie beside it.", "The undoped values hang on the gap, and the coefficient above all on the assumption that electrons and holes have the same relaxation time. At 600 K they hold only for a perfect crystal, since a real one's defects can outnumber so few carriers. At 300 K the gap is too wide for the sums to give them.", "The highest power factor is sought among the dopings of 10¹⁷ to 10²¹ per cm³ that give the coefficient the carriers' own sign, and leave the Fermi level within 0.5 eV of the gap. At 900 K it is still rising at one of those limits.", "The remaining notes are on the crystal's structure and ground state.", "The crystal lies 37 meV per atom above another structure of this formula, a measured one (COD 4001677) in space group C2/c."]}, "run_times": {"this_property": ["r²SCAN+SOC single point with band energies, 2 runs (8 atoms, 147 k-points): 11 s (bands at 48 k-points) and 15 s (bands at 109 k-points) on 16 vCPUs (AMD EPYC).", "BoltzTraP2, band interpolation and Boltzmann transport (8 atoms, 16 bands, 117 irreducible k-points): 9 s on 4 vCPUs (AMD EPYC).", "BoltzTraP2, band interpolation and search for valleys (8 atoms, 16 bands, 117 irreducible k-points): 3 s on 4 vCPUs (AMD EPYC).", "Together these used 7.7 vCPU-minutes."]}}